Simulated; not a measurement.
{"formula": "Ba2Pd6GeSb", "space_group": "C2/m", "property": "electric field gradients and quadrupole couplings", "method": {"name": "r²SCAN", "program": "our DFT code", "known_error": "In our tests on 74 crystals, 83 quadrupole couplings of various elements lay typically 10% from the measured ones, and within 25% four times in five, though small ones can be far off."}, "notes": ["The gradients are for atoms at rest. Vzz is the tensor's principal value of largest size. A coupling is the size of eQVzz/h, for the isotope's tabulated quadrupole moment Q (Stone, IAEA, INDC(NDS)-0833, 2021). A site's number counts its element's sites in the structure's order.", "Spin–orbit coupling is left out, which can move the gradients at and beside Sb. In our tests it moved some heavy elements' by next to nothing, and Bi's in Bi₂Se₃ by over half."], "caution": "Some of these results are doubtful; see the notes after them.", "values": {"sites": {"Ba": {"Vzz_1e21_V_per_m2": 4.66, "asymmetry": 0.59, "isotope": "137Ba", "quadrupole_coupling_size_MHz": 26.6, "highest_NQR_line_MHz": 14.0}, "Pd1": {"Vzz_1e21_V_per_m2": -8.64, "asymmetry": 0.04, "isotope": "105Pd", "quadrupole_coupling_size_MHz": 138, "highest_NQR_line_MHz": 41.4}, "Pd2": {"Vzz_1e21_V_per_m2": -7.88, "asymmetry": 0.41, "isotope": "105Pd", "quadrupole_coupling_size_MHz": 126, "highest_NQR_line_MHz": 36.6}, "Ge": {"Vzz_1e21_V_per_m2": -11.8, "asymmetry": 0.38, "isotope": "73Ge", "quadrupole_coupling_size_MHz": 55.8, "highest_NQR_line_MHz": 9.19}, "Sb": {"Vzz_1e21_V_per_m2": 8.29, "asymmetry": 0.56, "Vzz_axis": "at 70° to its shortest bond (to Pd)", "isotope": "121Sb", "quadrupole_coupling_size_MHz": 109, "highest_NQR_line_MHz": 31.0}}}, "structure": {"cell": {"a": 12.301, "b": 5.793, "c": 8.359, "beta": 129.49}, "sites": [["Ba", "4i", 0.2534, 0, 0.7076], ["Pd", "4i", 0.2458, 0, 0.1239], ["Pd", "8j", 0.0315, 0.2438, 0.7888], ["Ge", "2a", 0, 0, 0], ["Sb", "2d", 0, 0.5, 0.5]], "relaxed_in": "r²SCAN", "starting_structure": "a calculated one from the Alexandria database"}, "ground_state": {"method": "r²SCAN", "program": "our DFT code", "energy_above_hull_meV_per_atom": 33, "magnetic_order": "none"}, "notes_on_the_results": {"notes": ["By Löwdin's projections, Sb's p orbital along the axis of Vzz holds 1.19 electrons, and the two across it 1.22 each on average. These counts move charge from anions to cations, so they compare only between sites with like neighbours, and to about 0.03 electron. In our tests an imbalance of under 0.2 electron followed the gradient poorly.", "The gradient at Pd1 and Pd2 is what is left of large parts that cancel. In our repeats of gradients over 0.3 × 10²¹ V/m² that passed our other checks, our DFT code's and VASP's sizes differed by over a quarter at 3 of 36 sites of Pd and 12 of 55 of Pt.", "At Ba, Pd1, Pd2 and Ge, a coarser mesh of k-points may change the gradient by up to a quarter, or by 0.04 × 10²¹ V/m² where it is small."]}, "run_times": {"this_property": ["Our DFT code, r²SCAN single point with electric field gradients, 2 runs (10 atoms): 26 s (864 k-points) and 37 s (1,764 k-points) on 16 vCPUs (AMD EPYC).", "Our DFT code, r²SCAN single point (10 atoms, 384 k-points): 20 s on 16 vCPUs (AMD EPYC).", "Together these used 22 vCPU-minutes."]}}